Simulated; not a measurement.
{"formula": "Fe(OH)Br", "space_group": "C2/m", "property": "magnetic ground state among collinear orders", "method": {"name": "r²SCAN+U+rVV10 (U = 2.5 eV on Fe)", "program": "dft", "known_error": "On oxides and halides with a U in our tests, it told rightly whether a magnet has a net moment or is an antiferromagnet in 158 of 184, missed measured ordered moments by 0.3 μB on average, and gave an order to 10 of 11 that really have none. Its competing phases and elements may have used any of our builds. Put on one zero, their energies agreed within 0.13 meV per atom in nine of ten, but about one magnetic run in fifty ended in another state."}, "notes": ["The moments are spins alone, and a site's is that within a sphere whose radius is about 0.4 of its atom's shortest bond.", "In our tests on oxides, the gap in r²SCAN with a U missed measured ones by 0.5 eV on average, and was about as often too wide as too narrow."], "caution": "Some of these results are doubtful; see the notes after them.", "structure": {"cell": {"a": 11.76, "b": 3.548, "c": 5.993, "beta": 109.72}, "sites": [["Fe", "4i", 0.238, 0, 0.2733], ["O", "4i", 0.3325, 0, 0.6489], ["H", "4i", 0.4199, 0, 0.6996], ["Br", "4i", 0.1069, 0, 0.8192]], "relaxed_in": "r²SCAN+U+rVV10 (U = 2.5 eV on Fe)", "starting_structure": "a calculated one, made by putting other elements into a structure from the Materials Project or the Crystallography Open Database and relaxing it with the learned potential PET-OMat"}, "values": {"magnetic_order": "antiferromagnetic", "kind_of_order_is_decided_in_this_method": true, "net_moment_μB_per_formula_unit": 0.0, "site_moments_μB": {"Fe": [3.43, -3.43]}, "list_of_orders": [{"order": "the ground state's order (spins opposed in half of the Fe–Fe pairs at 3.18 Å, all at 5.47 Å and none at 5.83 Å)", "energy_meV_per_magnetic_atom": -4.0}, {"order": "spins opposed in half of the Fe–Fe pairs at 3.18 Å, none at 5.47 Å and all at 5.83 Å", "energy_meV_per_magnetic_atom": -3.9}, {"order": "spins opposed in half of the Fe–Fe pairs at 3.18 Å, none at 5.47 Å and none at 5.83 Å", "energy_meV_per_magnetic_atom": -3.8}, {"order": "spins opposed in half of the Fe–Fe pairs at 3.18 Å, all at 5.47 Å and all at 5.83 Å", "energy_meV_per_magnetic_atom": -2.9}, {"order": "parallel spins", "energy_meV_per_magnetic_atom": 0}, {"order": "spins opposed in all of the Fe–Fe pairs at 3.18 Å, all at 5.47 Å and none at 5.83 Å", "energy_meV_per_magnetic_atom": 3.2}]}, "ground_state": {"method": "r²SCAN+U+rVV10", "program": "dft", "energy_above_hull_meV_per_atom": 0}, "notes_on_the_results": {"notes": ["By their coarse meshes of k-points, the list's energies can be several meV off.", "The lowest calculated mixture of competing phases rests on the fitted energy of Fe, with which that metal's compounds are usually off by 0.1 eV for each of its atoms, and seldom by over 0.3. Alloys and other metal-rich compounds of Fe are left out in r²SCAN+U+rVV10, and one of them might lower the mixture.", "Spins are opposed in half of the Fe–Fe pairs at 3.18 Å and in all at 3.55 Å. The spins form (110) layers 1.6 to 1.8 Å apart, two up and two down.", "This is the lowest state found from 13 collinear starts. The list's distances and energies, per Fe, are from rougher runs with fewer k-points, on the structure relaxed from parallel spins. With the two compared states relaxed and with the full k-points, this state lies 4.2 meV per Fe below parallel spins. The list leaves out further states, from −1.4 up.", "The electrons with a U may settle in several states, and this is the lowest that a search found in this cell."]}}